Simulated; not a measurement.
{"property": "how strain changes a hop's barrier", "host": "wurtzite GaN", "formula": "GaN", "defect": "an interstitial F", "symbol": "F_i", "method": "Plane-wave PAW DFT, in a supercell of 156 sites with one k-point away from Γ, Gaussian smearing of 0.01 eV and no symmetry, at 0 K and without vibrations, dispersion or spin–orbit coupling. The starts are the lowest form and the highest saddle of the lowest path for long-range travel that a search with elastic bands had found in r²SCAN, without strain and with an older build. r²SCAN relaxed the atoms to 0.005 eV/Å without strain, and to 0.01 at each strain of the series. The saddle, to twice those forces, came from a minimum-mode search that tested its curvature and order once but not its ends, and was mostly followed by relaxations across that mode and our own Newton steps along it. HSE06 and PBEsol each moved the atoms again, without strain. Each method has its own lattice and elastic constants, and its cutoff's middle is 570 eV in r²SCAN, 510 eV in HSE06 and 510 eV in PBEsol. Each relaxed cell was searched for lower electronic states. A strained one starts from the unstrained structure and magnetic order, so another form may come lower under strain. Dipoles come from the stress less the perfect supercell's, averaged over the defect's own symmetry. Charged formation energies have Kumagai and Oba's correction, with r²SCAN's static permittivity and its slope in the strain. Their dipoles take the band edge's own slope, in place of the program's estimated offset. A barrier is a plain difference of energies.", "known_error": "This kind missed its check against measurements. The main methods missed five measured migration volumes, all small, by 93% of their mean size on average. Only one was in a host with a gap, germanium, where r²SCAN has the right sign but over twice the size. No saddle's anisotropy was checked. A migration volume can depend on the supercell's size, mostly in oxides and Ge. In r²SCAN a larger supercell changed 13 of 77 migration volumes by over 10% and 0.5 Å³, with a median of 19% among those. Ten of them were among the 32 in oxides, and two among the five in Ge.", "definitions": "Strain and stress are positive in tension. The conventional cell's a lies along x and its b in the plane of x and y, and tensors are listed as xx, yy, zz, yz, xz and xy. The elastic dipole is minus the formation energy's slope in the strain, with the atoms' chemical potentials fixed. The relaxation volume is that energy's slope in the pressure, where 1 Å³ is 6.24 meV/GPa. It's the crystal's change of volume at a fixed number of sites. An atom's listed neighbours are only its nearest, and may leave out bonds that are over about a tenth longer. A charged defect's values depend on where its electrons go, and have the Fermi level tied to the valence band's top unless they name the conduction band. Where a strain splits either edge, dipoles and slopes take its mean. The barrier is the saddle's energy over the lowest form's, which needn't lie beside it, and leaves out the defect's formation. The migration dipole is the saddle's less the mean over the lowest form's orientations, and a positive migration volume means that pressure raises the barrier. Under biaxial strain the crystal is a film on the named plane with a free face, and under uniaxial stress a bar along the named direction with free sides, both by linear elasticity.", "notes": ["Another path's top lay within 0.15 eV of this saddle, and could come lower under strain.", "This charge needn't be the stable one at a given Fermi level.", "Without strain, one such path runs only along one line, or any equivalent one, and the search found none as low that spreads further."], "host_crystal": {"space_group": "P6_3mc", "a_b_c_Å": {"r²SCAN": [3.184, 3.184, 5.184], "HSE06": [3.185, 3.185, 5.178], "PBEsol": [3.183, 3.183, 5.185]}, "volume_per_atom_Å3": {"r²SCAN": 11.38, "HSE06": 11.37, "PBEsol": 11.37}, "bulk_modulus_GPa": {"r²SCAN": 196, "HSE06": 199, "PBEsol": 189}, "elastic_constants_in_r²SCAN_GPa": {"C11": 362, "C12": 133, "C13": 94, "C33": 400, "C44": 98, "C66": 115}, "band_gap_eV": {"r²SCAN": 2.37, "HSE06": 3.22, "PBEsol": 1.89}, "gap_under_pressure_meV_per_GPa": {"r²SCAN": 35.7, "HSE06": 38.6, "PBEsol": 34.9}}, "lowest_form": {"charge": -1, "net_spin_μB": 0, "structure_in_r²SCAN": {"point_group_within_0.1_Å": "3m", "in_words": "One F lies between the sites, with 3 Ga at 1.97 Å and 3 N at 2.31 Å.", "nearest_atoms_Å": ["F 0.00 0.00 0.00", "Ga -1.57 -0.91 -0.77", "Ga 1.57 -0.91 -0.77", "Ga 0.00 1.82 -0.77", "N -1.69 -0.97 1.25", "N 1.68 -0.97 1.25", "N 0.00 1.95 1.25"]}, "Bader_charges_and_volumes_in_r²SCAN": "F -0.85 e and 8.0 Å³; the perfect host's Ga +1.67 e and 9.2 Å³; the perfect host's N -1.67 e and 13.6 Å³", "elastic_dipole_eV": {"r²SCAN": [9.1, 9.1, 12.3, 0.0, 0.0, 0.0], "HSE06": [9.4, 9.4, 12.3, 0.0, 0.0, 0.0], "PBEsol": [8.7, 8.7, 11.7, 0.0, 0.0, 0.0]}, "relaxation_volume_Å3": {"r²SCAN": 8.3, "HSE06": 8.4, "PBEsol": 8.2}, "relaxation_volume_with_the_Fermi_level_at_the_conduction_band_Å3": {"r²SCAN": 2.6, "HSE06": 2.2, "PBEsol": 2.6}}, "saddle": {"charge": -1, "net_spin_μB": 0, "structure_in_r²SCAN": {"point_group_within_0.1_Å": "3m", "in_words": "One F lies between the sites, with 3 Ga at 1.92 Å and 3 N at 2.15 Å. The host's other largest moves are N by 0.31 Å, N by 0.31 Å and N by 0.30 Å.", "nearest_atoms_Å": ["F 0.00 0.00 0.00", "Ga 0.00 -1.85 0.48", "Ga -1.61 0.93 0.48", "Ga 1.61 0.93 0.48", "N -1.86 -1.06 -0.12", "N 1.86 -1.07 -0.12", "N 0.00 2.14 -0.12"]}, "Bader_charges_and_volumes_in_r²SCAN": "F -0.82 e and 8.6 Å³", "elastic_dipole_eV": {"r²SCAN": [18.4, 18.4, 2.4, 0.0, 0.0, 0.0], "HSE06": [18.7, 18.7, 2.6, 0.0, 0.0, 0.0], "PBEsol": [17.7, 17.7, 2.7, 0.0, 0.0, 0.0]}, "relaxation_volume_Å3": {"r²SCAN": 10.7, "HSE06": 10.7, "PBEsol": 10.8}, "relaxation_volume_with_the_Fermi_level_at_the_conduction_band_Å3": {"r²SCAN": 4.9, "HSE06": 4.5, "PBEsol": 5.2}}, "hop": {"largest_moves_between_its_ends": "F by (0.0, 0.0, -2.6) Å", "barrier_eV": {"r²SCAN": 1.96, "HSE06": 1.96, "PBEsol": 1.87}, "migration_dipole_eV": {"r²SCAN": [9.3, 9.3, -10.0, 0.0, 0.0, 0.0], "HSE06": [9.2, 9.2, -9.7, 0.0, 0.0, 0.0], "PBEsol": [9.0, 9.0, -9.0, 0.0, 0.0, 0.0]}, "migration_volume_Å3": {"r²SCAN": 2.4, "HSE06": 2.3, "PBEsol": 2.6}, "slopes_of_the_barrier": {"meV_per_%_of_biaxial_strain": {"(0 0 1)": {"r²SCAN": -233, "HSE06": -231, "PBEsol": -223}}, "meV_per_%_of_strain_under_uniaxial_stress": {"[1 0 0]": {"r²SCAN": -79, "HSE06": -79, "PBEsol": -75}}}, "classical_rates_with_an_assumed_prefactor_of_1e13_per_s": {"at_400_°C": {"log10_of_hops_per_s": {"r²SCAN": -1.7, "HSE06": -1.7, "PBEsol": -1.0}, "factor_at_1_GPa_of_pressure": {"r²SCAN": 0.78, "HSE06": 0.78, "PBEsol": 0.76}, "range_of_the_methods_in_decades": 0.7}, "at_1000_°C": {"log10_of_hops_per_s": {"r²SCAN": 5.2, "HSE06": 5.2, "PBEsol": 5.6}, "factor_at_1_GPa_of_pressure": {"r²SCAN": 0.87, "HSE06": 0.88, "PBEsol": 0.86}, "range_of_the_methods_in_decades": 0.4}}}, "agreement_of_the_methods": "Each of the defect's volumes and slopes has 3 methods. Of the 7 that aren't close to zero, they agree on every sign, and their range is a median 5% of the largest size.", "series_in_r²SCAN": {"hydrostatic_pressure": {"volume_change_%": [-1.5, 0.0, 1.5], "pressure_GPa": [3.05, 0.0, -2.84], "lowest_form": {"mean_distance_from_F_to_its_3_nearest_Ga_Å": [1.969, 1.974, 1.978]}, "saddle": {"mean_distance_from_F_to_its_3_nearest_Ga_Å": [1.911, 1.922, 1.932]}, "barrier_eV": [2.003, 1.959, 1.916]}, "biaxial_strain_on_(0 0 1)": {"strain_%": [-2.0, -1.0, 0.0, 1.0, 2.0], "stress_GPa": [-9.67, -4.67, 0.0, 4.32, 8.31], "volume_change_per_unit_strain": 1.53, "lowest_form": {"mean_distance_from_F_to_its_3_nearest_Ga_Å": [1.951, 1.962, 1.974, 1.984, 1.995]}, "saddle": {"mean_distance_from_F_to_its_3_nearest_Ga_Å": [1.896, 1.908, 1.922, 1.935, 1.948]}, "barrier_eV": [2.454, 2.199, 1.959, 1.733, 1.522]}, "uniaxial_stress_along_[1 0 0]": {"strain_%": [-1.0, 0.0, 1.0], "stress_GPa": [-3.1, 0.0, 2.98], "volume_change_per_unit_strain": 0.52, "lowest_form": {"mean_distance_from_F_to_its_3_nearest_Ga_Å": [1.97, 1.974, 1.978]}, "saddle": {"mean_distance_from_F_to_its_3_nearest_Ga_Å": [1.918, 1.922, 1.926]}, "barrier_eV": [2.037, 1.959, 1.878]}}, "run_times": ["r²SCAN relaxation and search for lower states of the perfect supercell, in the DFT code (156 atoms): 181 s on 8 vCPUs (AMD EPYC).", "r²SCAN relaxation and search for lower states, in the DFT code (157 atoms): 143 s on 8 vCPUs (AMD EPYC).", "r²SCAN relaxations and searches for lower states under strain of the perfect supercell, in the DFT code, 3 runs (156 atoms): 207 to 513 s each on 8 vCPUs (AMD EPYC).", "r²SCAN relaxations and searches for lower states under strain, in the DFT code (157 atoms): 895 s on 8 vCPUs (AMD EPYC).", "r²SCAN saddle search and search for lower states, in the DFT code (157 atoms): 534 s on 8 vCPUs (AMD EPYC).", "r²SCAN saddle searches and searches for lower states under strain, in the DFT code (157 atoms): 1,051 s on 8 vCPUs (AMD EPYC).", "HSE06 relaxation and search for lower states of the perfect supercell, in the DFT code (156 atoms): 30 s on one H200.", "HSE06 relaxation and search for lower states, in the DFT code (157 atoms): 33 s on one H200.", "HSE06 saddle search and search for lower states, in the DFT code (157 atoms): 31 s on one H200.", "PBEsol relaxation and search for lower states of the perfect supercell, in the DFT code (156 atoms): 77 s on 8 vCPUs (AMD EPYC).", "PBEsol relaxation and search for lower states, in the DFT code (157 atoms): 92 s on 8 vCPUs (AMD EPYC).", "PBEsol saddle search and search for lower states, in the DFT code (157 atoms): 124 s on 8 vCPUs (AMD EPYC)."]}